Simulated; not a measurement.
{"series": "Core levels after adsorption of APTES on the close-packed faces of bare metals", "what_changes": "the metal", "about": "These values are gathered from the members' own records, and the series may have further members that aren't given here. A pair of members is compared in the methods that have both. The methods disagree on it if two put it in opposite orders, each by more than any stated margin, and it's otherwise too close to tell if one is within that margin. Signs are counted likewise. A percentage is null where the mean size is within the margin. Agreement between methods doesn't show that they're right.", "quantities": [{"quantity": "Si 2p3/2 binding energy from the Fermi level, in eV", "methods_and_checks": ["Plane-wave PAW DFT in VASP 6.6.1, as the difference of total energies with and without a core hole, corrected on a surface for the hole's periodic images. Each functional takes the same structure, which r²SCAN+rVV10 in our DFT code relaxed, mostly from a learned potential's proposal. Each element's binding energies are tied to one measured line, so the functionals' agreement on their size shows little, and it's their changes between members that test them. The runs have a frozen core, and on our test molecules r²SCAN's 2p shifts of Al, Si, P and S were on average 6 to 7% larger than all-electron PySCF's, by up to 0.6 eV, and some metals' were off by as large a share or more. A small shift whose initial- and final-state parts nearly cancel can be off by a larger one. A member with unlike atoms of an element gives the sort that its note names. Unless the quantity names an element, that atom can be of another element from one member to the next, as the one that binds comes first. Outside metals each face has its own zero, its vacuum level, so a change of binding energy between faces includes that of their potentials, and spectra wouldn't show it as it stands. Members can differ in their site and coverage, and their own records have the known errors."], "members": [{"member": "bare Cu(111)", "note": "2p3/2 of Si in APTES, bonded to 3 O and C; its own record has a doubt; its sort is unchecked against measurements. With a hole in every cell the work function is under 2 eV, so the species probably draws too many electrons.", "r²SCAN": 101.94, "RPBE": 101.87, "PBEsol": 101.7}, {"member": "bare Mo(110)", "note": "2p3/2 of Si in APTES, bonded to 3 O and C; its sort is unchecked against measurements", "r²SCAN": 102.65, "RPBE": 102.52, "PBEsol": 102.47}, {"member": "bare Ru(0001)", "note": "2p3/2 of Si in APTES, bonded to 3 O and C; its sort is unchecked against measurements", "r²SCAN": 102.71, "RPBE": 102.56, "PBEsol": 102.45}], "agreement": {"margin": 0.1, "all methods": {"on_each_member's_sign": {"agree": 3, "disagree": 0}, "on_each_pair's_order": {"agree": 2, "disagree": 0, "too_close_to_tell": 1}}, "RPBE against r²SCAN": {"on_each_member's_sign": {"agree": 3, "disagree": 0}, "on_each_pair's_order": {"agree": 2, "disagree": 0, "too_close_to_tell": 1}, "mean_difference": -0.117, "mean_absolute_difference_as_percent_of_the_mean_size": 0.1, "mean_absolute_difference_in_changes_between_members_as_percent_of_their_mean_size": 10.4}, "PBEsol against r²SCAN": {"on_each_member's_sign": {"agree": 3, "disagree": 0}, "on_each_pair's_order": {"agree": 2, "disagree": 0, "too_close_to_tell": 1}, "mean_difference": -0.227, "mean_absolute_difference_as_percent_of_the_mean_size": 0.2, "mean_absolute_difference_in_changes_between_members_as_percent_of_their_mean_size": 10.4}}}, {"quantity": "shift from free APTES's Si bonded to 3 O and C, in eV", "methods_and_checks": ["Plane-wave PAW DFT in VASP 6.6.1, as the difference of total energies with and without a core hole, corrected on a surface for the hole's periodic images. Each functional takes the same structure, which r²SCAN+rVV10 in our DFT code relaxed, mostly from a learned potential's proposal. Each element's binding energies are tied to one measured line, so the functionals' agreement on their size shows little, and it's their changes between members that test them. The runs have a frozen core, and on our test molecules r²SCAN's 2p shifts of Al, Si, P and S were on average 6 to 7% larger than all-electron PySCF's, by up to 0.6 eV, and some metals' were off by as large a share or more. A small shift whose initial- and final-state parts nearly cancel can be off by a larger one. A member with unlike atoms of an element gives the sort that its note names. Unless the quantity names an element, that atom can be of another element from one member to the next, as the one that binds comes first. Outside metals each face has its own zero, its vacuum level, so a change of binding energy between faces includes that of their potentials, and spectra wouldn't show it as it stands. Members can differ in their site and coverage, and their own records have the known errors."], "members": [{"member": "bare Cu(111)", "note": "2p3/2 of Si in APTES, bonded to 3 O and C; counted from free APTES's Si bonded to 3 O and C; its own record has a doubt; its sort is unchecked against measurements. With a hole in every cell the work function is under 2 eV, so the species probably draws too many electrons.", "r²SCAN": -0.05, "RPBE": -0.2, "PBEsol": -0.11}, {"member": "bare Mo(110)", "note": "2p3/2 of Si in APTES, bonded to 3 O and C; counted from free APTES's Si bonded to 3 O and C; its sort is unchecked against measurements", "r²SCAN": 0.44, "RPBE": 0.28, "PBEsol": 0.47}, {"member": "bare Ru(0001)", "note": "2p3/2 of Si in APTES, bonded to 3 O and C; counted from free APTES's Si bonded to 3 O and C; its sort is unchecked against measurements", "r²SCAN": 0.92, "RPBE": 0.74, "PBEsol": 0.88}], "agreement": {"margin": 0.1, "all methods": {"on_each_member's_sign": {"agree": 2, "disagree": 0, "too_close_to_tell": 1}, "on_each_pair's_order": {"agree": 3, "disagree": 0}}, "RPBE against r²SCAN": {"on_each_member's_sign": {"agree": 2, "disagree": 0, "too_close_to_tell": 1}, "on_each_pair's_order": {"agree": 3, "disagree": 0}, "mean_difference": -0.163, "mean_absolute_difference_as_percent_of_the_mean_size": 34.8, "mean_absolute_difference_in_changes_between_members_as_percent_of_their_mean_size": 3.1}, "PBEsol against r²SCAN": {"on_each_member's_sign": {"agree": 2, "disagree": 0, "too_close_to_tell": 1}, "on_each_pair's_order": {"agree": 3, "disagree": 0}, "mean_difference": -0.0233, "mean_absolute_difference_as_percent_of_the_mean_size": 9.2, "mean_absolute_difference_in_changes_between_members_as_percent_of_their_mean_size": 9.3}}}, {"quantity": "N 1s binding energy from the Fermi level, in eV", "methods_and_checks": ["Plane-wave PAW DFT in VASP 6.6.1, as the difference of total energies with and without a core hole, corrected on a surface for the hole's periodic images. Each functional takes the same structure, which r²SCAN+rVV10 in our DFT code relaxed, mostly from a learned potential's proposal. Each element's binding energies are tied to one measured line, so the functionals' agreement on their size shows little, and it's their changes between members that test them. The runs have a frozen core, and on our test molecules r²SCAN's 2p shifts of Al, Si, P and S were on average 6 to 7% larger than all-electron PySCF's, by up to 0.6 eV, and some metals' were off by as large a share or more. A small shift whose initial- and final-state parts nearly cancel can be off by a larger one. A member with unlike atoms of an element gives the sort that its note names. Unless the quantity names an element, that atom can be of another element from one member to the next, as the one that binds comes first. Outside metals each face has its own zero, its vacuum level, so a change of binding energy between faces includes that of their potentials, and spectra wouldn't show it as it stands. Members can differ in their site and coverage, and their own records have the known errors."], "members": [{"member": "bare Cu(111)", "note": "1s of N in APTES, bonded to 2 H and C, and to Cu of the surface; its sort is unchecked against measurements", "r²SCAN": 399.72, "RPBE": 399.73, "PBEsol": 399.7}, {"member": "bare Mo(110)", "note": "1s of N in APTES, bonded to 2 H and C, and to Mo of the surface; its sort is unchecked against measurements", "r²SCAN": 400.15, "RPBE": 400.12, "PBEsol": 400.11}, {"member": "bare Ru(0001)", "note": "1s of N in APTES, bonded to 2 H and C, and to Ru of the surface; its sort is unchecked against measurements", "r²SCAN": 399.76, "RPBE": 399.75, "PBEsol": 399.75}], "agreement": {"margin": 0.1, "all methods": {"on_each_member's_sign": {"agree": 3, "disagree": 0}, "on_each_pair's_order": {"agree": 2, "disagree": 0, "too_close_to_tell": 1}}, "RPBE against r²SCAN": {"on_each_member's_sign": {"agree": 3, "disagree": 0}, "on_each_pair's_order": {"agree": 2, "disagree": 0, "too_close_to_tell": 1}, "mean_difference": -0.01, "mean_absolute_difference_as_percent_of_the_mean_size": 0.0, "mean_absolute_difference_in_changes_between_members_as_percent_of_their_mean_size": 9.3}, "PBEsol against r²SCAN": {"on_each_member's_sign": {"agree": 3, "disagree": 0}, "on_each_pair's_order": {"agree": 2, "disagree": 0, "too_close_to_tell": 1}, "mean_difference": -0.0233, "mean_absolute_difference_as_percent_of_the_mean_size": 0.0, "mean_absolute_difference_in_changes_between_members_as_percent_of_their_mean_size": 7.0}}}, {"quantity": "shift from free APTES's N bonded to 2 H and C, in eV", "methods_and_checks": ["Plane-wave PAW DFT in VASP 6.6.1, as the difference of total energies with and without a core hole, corrected on a surface for the hole's periodic images. Each functional takes the same structure, which r²SCAN+rVV10 in our DFT code relaxed, mostly from a learned potential's proposal. Each element's binding energies are tied to one measured line, so the functionals' agreement on their size shows little, and it's their changes between members that test them. The runs have a frozen core, and on our test molecules r²SCAN's 2p shifts of Al, Si, P and S were on average 6 to 7% larger than all-electron PySCF's, by up to 0.6 eV, and some metals' were off by as large a share or more. A small shift whose initial- and final-state parts nearly cancel can be off by a larger one. A member with unlike atoms of an element gives the sort that its note names. Unless the quantity names an element, that atom can be of another element from one member to the next, as the one that binds comes first. Outside metals each face has its own zero, its vacuum level, so a change of binding energy between faces includes that of their potentials, and spectra wouldn't show it as it stands. Members can differ in their site and coverage, and their own records have the known errors."], "members": [{"member": "bare Cu(111)", "note": "1s of N in APTES, bonded to 2 H and C, and to Cu of the surface; counted from free APTES's N bonded to 2 H and C; its sort is unchecked against measurements", "r²SCAN": 0.01, "RPBE": -0.17, "PBEsol": 0.01}, {"member": "bare Mo(110)", "note": "1s of N in APTES, bonded to 2 H and C, and to Mo of the surface; counted from free APTES's N bonded to 2 H and C; its sort is unchecked against measurements", "r²SCAN": 0.22, "RPBE": 0.06, "PBEsol": 0.24}, {"member": "bare Ru(0001)", "note": "1s of N in APTES, bonded to 2 H and C, and to Ru of the surface; counted from free APTES's N bonded to 2 H and C; its sort is unchecked against measurements", "r²SCAN": 0.24, "RPBE": 0.11, "PBEsol": 0.31}], "agreement": {"margin": 0.1, "all methods": {"on_each_member's_sign": {"agree": 1, "disagree": 0, "too_close_to_tell": 2}, "on_each_pair's_order": {"agree": 2, "disagree": 0, "too_close_to_tell": 1}}, "RPBE against r²SCAN": {"on_each_member's_sign": {"agree": 1, "disagree": 0, "too_close_to_tell": 2}, "on_each_pair's_order": {"agree": 2, "disagree": 0, "too_close_to_tell": 1}, "mean_difference": -0.157, "mean_absolute_difference_as_percent_of_the_mean_size": 100.0, "mean_absolute_difference_in_changes_between_members_as_percent_of_their_mean_size": 21.7}, "PBEsol against r²SCAN": {"on_each_member's_sign": {"agree": 2, "disagree": 0, "too_close_to_tell": 1}, "on_each_pair's_order": {"agree": 2, "disagree": 0, "too_close_to_tell": 1}, "mean_difference": 0.03, "mean_absolute_difference_as_percent_of_the_mean_size": 19.1, "mean_absolute_difference_in_changes_between_members_as_percent_of_their_mean_size": 30.4}}}, {"quantity": "O 1s binding energy from the Fermi level, in eV", "methods_and_checks": ["Plane-wave PAW DFT in VASP 6.6.1, as the difference of total energies with and without a core hole, corrected on a surface for the hole's periodic images. Each functional takes the same structure, which r²SCAN+rVV10 in our DFT code relaxed, mostly from a learned potential's proposal. Each element's binding energies are tied to one measured line, so the functionals' agreement on their size shows little, and it's their changes between members that test them. The runs have a frozen core, and on our test molecules r²SCAN's 2p shifts of Al, Si, P and S were on average 6 to 7% larger than all-electron PySCF's, by up to 0.6 eV, and some metals' were off by as large a share or more. A small shift whose initial- and final-state parts nearly cancel can be off by a larger one. A member with unlike atoms of an element gives the sort that its note names. Unless the quantity names an element, that atom can be of another element from one member to the next, as the one that binds comes first. Outside metals each face has its own zero, its vacuum level, so a change of binding energy between faces includes that of their potentials, and spectra wouldn't show it as it stands. Members can differ in their site and coverage, and their own records have the known errors."], "members": [{"member": "bare Cu(111)", "note": "1s of O in APTES, bonded to C and Si; its own record has a doubt; its sort is unchecked against measurements. With a hole in every cell the work function is under 2 eV, so the species probably draws too many electrons.", "r²SCAN": 532.26, "RPBE": 532.23, "PBEsol": 532.22}, {"member": "bare Mo(110)", "note": "1s of O in APTES, bonded to C and Si, and to Mo of the surface; its sort is unchecked against measurements", "r²SCAN": 533.07, "RPBE": 532.98, "PBEsol": 533.11}, {"member": "bare Ru(0001)", "note": "1s of O in APTES, bonded to C and Si, and to Ru of the surface; its sort is unchecked against measurements", "r²SCAN": 532.88, "RPBE": 532.78, "PBEsol": 532.86}], "agreement": {"margin": 0.1, "all methods": {"on_each_member's_sign": {"agree": 3, "disagree": 0}, "on_each_pair's_order": {"agree": 3, "disagree": 0}}, "RPBE against r²SCAN": {"on_each_member's_sign": {"agree": 3, "disagree": 0}, "on_each_pair's_order": {"agree": 3, "disagree": 0}, "mean_difference": -0.0733, "mean_absolute_difference_as_percent_of_the_mean_size": 0.0, "mean_absolute_difference_in_changes_between_members_as_percent_of_their_mean_size": 8.6}, "PBEsol against r²SCAN": {"on_each_member's_sign": {"agree": 3, "disagree": 0}, "on_each_pair's_order": {"agree": 3, "disagree": 0}, "mean_difference": -0.00667, "mean_absolute_difference_as_percent_of_the_mean_size": 0.0, "mean_absolute_difference_in_changes_between_members_as_percent_of_their_mean_size": 9.9}}}, {"quantity": "shift from free APTES's O bonded to C and Si, in eV", "methods_and_checks": ["Plane-wave PAW DFT in VASP 6.6.1, as the difference of total energies with and without a core hole, corrected on a surface for the hole's periodic images. Each functional takes the same structure, which r²SCAN+rVV10 in our DFT code relaxed, mostly from a learned potential's proposal. Each element's binding energies are tied to one measured line, so the functionals' agreement on their size shows little, and it's their changes between members that test them. The runs have a frozen core, and on our test molecules r²SCAN's 2p shifts of Al, Si, P and S were on average 6 to 7% larger than all-electron PySCF's, by up to 0.6 eV, and some metals' were off by as large a share or more. A small shift whose initial- and final-state parts nearly cancel can be off by a larger one. A member with unlike atoms of an element gives the sort that its note names. Unless the quantity names an element, that atom can be of another element from one member to the next, as the one that binds comes first. Outside metals each face has its own zero, its vacuum level, so a change of binding energy between faces includes that of their potentials, and spectra wouldn't show it as it stands. Members can differ in their site and coverage, and their own records have the known errors."], "members": [{"member": "bare Cu(111)", "note": "1s of O in APTES, bonded to C and Si; counted from free APTES's O bonded to C and Si; its own record has a doubt; its sort is unchecked against measurements. With a hole in every cell the work function is under 2 eV, so the species probably draws too many electrons.", "r²SCAN": -0.2, "RPBE": -0.35, "PBEsol": -0.26}, {"member": "bare Mo(110)", "note": "1s of O in APTES, bonded to C and Si, and to Mo of the surface; counted from free APTES's O bonded to C and Si; its sort is unchecked against measurements", "r²SCAN": 0.39, "RPBE": 0.24, "PBEsol": 0.44}, {"member": "bare Ru(0001)", "note": "1s of O in APTES, bonded to C and Si, and to Ru of the surface; counted from free APTES's O bonded to C and Si; its sort is unchecked against measurements", "r²SCAN": 0.62, "RPBE": 0.46, "PBEsol": 0.63}], "agreement": {"margin": 0.1, "all methods": {"on_each_member's_sign": {"agree": 3, "disagree": 0}, "on_each_pair's_order": {"agree": 3, "disagree": 0}}, "RPBE against r²SCAN": {"on_each_member's_sign": {"agree": 3, "disagree": 0}, "on_each_pair's_order": {"agree": 3, "disagree": 0}, "mean_difference": -0.153, "mean_absolute_difference_as_percent_of_the_mean_size": 38.0, "mean_absolute_difference_in_changes_between_members_as_percent_of_their_mean_size": 1.2}, "PBEsol against r²SCAN": {"on_each_member's_sign": {"agree": 3, "disagree": 0}, "on_each_pair's_order": {"agree": 3, "disagree": 0}, "mean_difference": 0.0, "mean_absolute_difference_as_percent_of_the_mean_size": 9.9, "mean_absolute_difference_in_changes_between_members_as_percent_of_their_mean_size": 13.4}}}, {"quantity": "C 1s binding energy from the Fermi level, in eV", "methods_and_checks": ["Plane-wave PAW DFT in VASP 6.6.1, as the difference of total energies with and without a core hole, corrected on a surface for the hole's periodic images. Each functional takes the same structure, which r²SCAN+rVV10 in our DFT code relaxed, mostly from a learned potential's proposal. Each element's binding energies are tied to one measured line, so the functionals' agreement on their size shows little, and it's their changes between members that test them. The runs have a frozen core, and on our test molecules r²SCAN's 2p shifts of Al, Si, P and S were on average 6 to 7% larger than all-electron PySCF's, by up to 0.6 eV, and some metals' were off by as large a share or more. A small shift whose initial- and final-state parts nearly cancel can be off by a larger one. A member with unlike atoms of an element gives the sort that its note names. Unless the quantity names an element, that atom can be of another element from one member to the next, as the one that binds comes first. Outside metals each face has its own zero, its vacuum level, so a change of binding energy between faces includes that of their potentials, and spectra wouldn't show it as it stands. Members can differ in their site and coverage, and their own records have the known errors."], "members": [{"member": "bare Cu(111)", "note": "1s of C in APTES, bonded to 2 H, N and C; its sort is unchecked against measurements", "r²SCAN": 285.83, "RPBE": 285.82, "PBEsol": 285.74}, {"member": "bare Mo(110)", "note": "1s of C in APTES, bonded to 2 H, C and Si; its sort is unchecked against measurements", "r²SCAN": 284.82, "RPBE": 284.81, "PBEsol": 284.85}, {"member": "bare Ru(0001)", "note": "1s of C in APTES, bonded to 2 H, C and Si; its sort is unchecked against measurements", "r²SCAN": 284.53, "RPBE": 284.51, "PBEsol": 284.51}]}, {"quantity": "shift from free APTES's C bonded to 2 H, N and C, in eV", "methods_and_checks": ["Plane-wave PAW DFT in VASP 6.6.1, as the difference of total energies with and without a core hole, corrected on a surface for the hole's periodic images. Each functional takes the same structure, which r²SCAN+rVV10 in our DFT code relaxed, mostly from a learned potential's proposal. Each element's binding energies are tied to one measured line, so the functionals' agreement on their size shows little, and it's their changes between members that test them. The runs have a frozen core, and on our test molecules r²SCAN's 2p shifts of Al, Si, P and S were on average 6 to 7% larger than all-electron PySCF's, by up to 0.6 eV, and some metals' were off by as large a share or more. A small shift whose initial- and final-state parts nearly cancel can be off by a larger one. A member with unlike atoms of an element gives the sort that its note names. Unless the quantity names an element, that atom can be of another element from one member to the next, as the one that binds comes first. Outside metals each face has its own zero, its vacuum level, so a change of binding energy between faces includes that of their potentials, and spectra wouldn't show it as it stands. Members can differ in their site and coverage, and their own records have the known errors."], "members": [{"member": "bare Cu(111)", "note": "1s of C in APTES, bonded to 2 H, N and C; counted from free APTES's C bonded to 2 H, N and C; its sort is unchecked against measurements", "r²SCAN": -0.26, "RPBE": -0.44, "PBEsol": -0.31}, {"member": "bare Mo(110)", "note": "1s of C in APTES, bonded to 2 H, N and C; counted from free APTES's C bonded to 2 H, N and C; its sort is unchecked against measurements", "r²SCAN": -0.03, "RPBE": -0.22, "PBEsol": -0.05}, {"member": "bare Ru(0001)", "note": "1s of C in APTES, bonded to 2 H, N and C; counted from free APTES's C bonded to 2 H, N and C; its sort is unchecked against measurements", "r²SCAN": 0.37, "RPBE": 0.2, "PBEsol": 0.36}], "agreement": {"margin": 0.1, "all methods": {"on_each_member's_sign": {"agree": 2, "disagree": 0, "too_close_to_tell": 1}, "on_each_pair's_order": {"agree": 3, "disagree": 0}}, "RPBE against r²SCAN": {"on_each_member's_sign": {"agree": 2, "disagree": 0, "too_close_to_tell": 1}, "on_each_pair's_order": {"agree": 3, "disagree": 0}, "mean_difference": -0.18, "mean_absolute_difference_as_percent_of_the_mean_size": 81.8, "mean_absolute_difference_in_changes_between_members_as_percent_of_their_mean_size": 3.2}, "PBEsol against r²SCAN": {"on_each_member's_sign": {"agree": 2, "disagree": 0, "too_close_to_tell": 1}, "on_each_pair's_order": {"agree": 3, "disagree": 0}, "mean_difference": -0.0267, "mean_absolute_difference_as_percent_of_the_mean_size": 12.1, "mean_absolute_difference_in_changes_between_members_as_percent_of_their_mean_size": 6.3}}}, {"quantity": "shift from free APTES's C bonded to 2 H, O and C, in eV", "methods_and_checks": ["Plane-wave PAW DFT in VASP 6.6.1, as the difference of total energies with and without a core hole, corrected on a surface for the hole's periodic images. Each functional takes the same structure, which r²SCAN+rVV10 in our DFT code relaxed, mostly from a learned potential's proposal. Each element's binding energies are tied to one measured line, so the functionals' agreement on their size shows little, and it's their changes between members that test them. The runs have a frozen core, and on our test molecules r²SCAN's 2p shifts of Al, Si, P and S were on average 6 to 7% larger than all-electron PySCF's, by up to 0.6 eV, and some metals' were off by as large a share or more. A small shift whose initial- and final-state parts nearly cancel can be off by a larger one. A member with unlike atoms of an element gives the sort that its note names. Unless the quantity names an element, that atom can be of another element from one member to the next, as the one that binds comes first. Outside metals each face has its own zero, its vacuum level, so a change of binding energy between faces includes that of their potentials, and spectra wouldn't show it as it stands. Members can differ in their site and coverage, and their own records have the known errors."], "members": [{"member": "bare Cu(111)", "note": "1s of C in APTES, bonded to 2 H, O and C; counted from free APTES's C bonded to 2 H, O and C; its sort is unchecked against measurements", "r²SCAN": -0.81, "RPBE": -0.98, "PBEsol": -0.87}, {"member": "bare Mo(110)", "note": "1s of C in APTES, bonded to 2 H, O and C; counted from free APTES's C bonded to 2 H, O and C; its sort is unchecked against measurements", "r²SCAN": -0.6, "RPBE": -0.79, "PBEsol": -0.61}, {"member": "bare Ru(0001)", "note": "1s of C in APTES, bonded to 2 H, O and C; counted from free APTES's C bonded to 2 H, O and C; its sort is unchecked against measurements", "r²SCAN": -0.19, "RPBE": -0.37, "PBEsol": -0.22}], "agreement": {"margin": 0.1, "all methods": {"on_each_member's_sign": {"agree": 3, "disagree": 0}, "on_each_pair's_order": {"agree": 3, "disagree": 0}}, "RPBE against r²SCAN": {"on_each_member's_sign": {"agree": 3, "disagree": 0}, "on_each_pair's_order": {"agree": 3, "disagree": 0}, "mean_difference": -0.18, "mean_absolute_difference_as_percent_of_the_mean_size": 33.8, "mean_absolute_difference_in_changes_between_members_as_percent_of_their_mean_size": 3.2}, "PBEsol against r²SCAN": {"on_each_member's_sign": {"agree": 3, "disagree": 0}, "on_each_pair's_order": {"agree": 3, "disagree": 0}, "mean_difference": -0.0333, "mean_absolute_difference_as_percent_of_the_mean_size": 6.2, "mean_absolute_difference_in_changes_between_members_as_percent_of_their_mean_size": 8.1}}}, {"quantity": "shift from free APTES's C bonded to 2 H, C and Si, in eV", "methods_and_checks": ["Plane-wave PAW DFT in VASP 6.6.1, as the difference of total energies with and without a core hole, corrected on a surface for the hole's periodic images. Each functional takes the same structure, which r²SCAN+rVV10 in our DFT code relaxed, mostly from a learned potential's proposal. Each element's binding energies are tied to one measured line, so the functionals' agreement on their size shows little, and it's their changes between members that test them. The runs have a frozen core, and on our test molecules r²SCAN's 2p shifts of Al, Si, P and S were on average 6 to 7% larger than all-electron PySCF's, by up to 0.6 eV, and some metals' were off by as large a share or more. A small shift whose initial- and final-state parts nearly cancel can be off by a larger one. A member with unlike atoms of an element gives the sort that its note names. Unless the quantity names an element, that atom can be of another element from one member to the next, as the one that binds comes first. Outside metals each face has its own zero, its vacuum level, so a change of binding energy between faces includes that of their potentials, and spectra wouldn't show it as it stands. Members can differ in their site and coverage, and their own records have the known errors."], "members": [{"member": "bare Cu(111)", "note": "1s of C in APTES, bonded to 2 H, C and Si; counted from free APTES's C bonded to 2 H, C and Si; its sort is unchecked against measurements", "r²SCAN": -0.22, "RPBE": -0.37, "PBEsol": -0.28}, {"member": "bare Mo(110)", "note": "1s of C in APTES, bonded to 2 H, C and Si; counted from free APTES's C bonded to 2 H, C and Si; its sort is unchecked against measurements", "r²SCAN": -0.01, "RPBE": -0.17, "PBEsol": 0.02}, {"member": "bare Ru(0001)", "note": "1s of C in APTES, bonded to 2 H, C and Si; counted from free APTES's C bonded to 2 H, C and Si; its sort is unchecked against measurements", "r²SCAN": 0.11, "RPBE": -0.05, "PBEsol": 0.12}], "agreement": {"margin": 0.1, "all methods": {"on_each_member's_sign": {"agree": 1, "disagree": 0, "too_close_to_tell": 2}, "on_each_pair's_order": {"agree": 2, "disagree": 0, "too_close_to_tell": 1}}, "RPBE against r²SCAN": {"on_each_member's_sign": {"agree": 1, "disagree": 0, "too_close_to_tell": 2}, "on_each_pair's_order": {"agree": 3, "disagree": 0}, "mean_difference": -0.157, "mean_absolute_difference_as_percent_of_the_mean_size": 138.2, "mean_absolute_difference_in_changes_between_members_as_percent_of_their_mean_size": 3.0}, "PBEsol against r²SCAN": {"on_each_member's_sign": {"agree": 2, "disagree": 0, "too_close_to_tell": 1}, "on_each_pair's_order": {"agree": 2, "disagree": 0, "too_close_to_tell": 1}, "mean_difference": -0.00667, "mean_absolute_difference_as_percent_of_the_mean_size": 29.4, "mean_absolute_difference_in_changes_between_members_as_percent_of_their_mean_size": 27.3}}}, {"quantity": "shift from free APTES's C bonded to 3 H and C, in eV", "methods_and_checks": ["Plane-wave PAW DFT in VASP 6.6.1, as the difference of total energies with and without a core hole, corrected on a surface for the hole's periodic images. Each functional takes the same structure, which r²SCAN+rVV10 in our DFT code relaxed, mostly from a learned potential's proposal. Each element's binding energies are tied to one measured line, so the functionals' agreement on their size shows little, and it's their changes between members that test them. The runs have a frozen core, and on our test molecules r²SCAN's 2p shifts of Al, Si, P and S were on average 6 to 7% larger than all-electron PySCF's, by up to 0.6 eV, and some metals' were off by as large a share or more. A small shift whose initial- and final-state parts nearly cancel can be off by a larger one. A member with unlike atoms of an element gives the sort that its note names. Unless the quantity names an element, that atom can be of another element from one member to the next, as the one that binds comes first. Outside metals each face has its own zero, its vacuum level, so a change of binding energy between faces includes that of their potentials, and spectra wouldn't show it as it stands. Members can differ in their site and coverage, and their own records have the known errors."], "members": [{"member": "bare Cu(111)", "note": "1s of C in APTES, bonded to 3 H and C; counted from free APTES's C bonded to 3 H and C; its sort is unchecked against measurements", "r²SCAN": -0.78, "RPBE": -0.94, "PBEsol": -0.84}, {"member": "bare Mo(110)", "note": "1s of C in APTES, bonded to 3 H and C; counted from free APTES's C bonded to 3 H and C; its own record has a doubt; its sort is unchecked against measurements. With a hole in every cell the work function is under 2 eV, so the species probably draws too many electrons.", "r²SCAN": 0.01, "RPBE": -0.17, "PBEsol": -0.02}, {"member": "bare Ru(0001)", "note": "1s of C in APTES, bonded to 3 H and C; the mean of 2 at -0.18 and 1 at 1.39 in r²SCAN; counted from free APTES's C bonded to 3 H and C; its own record has a doubt; its sort is unchecked against measurements", "r²SCAN": 0.34, "RPBE": 0.13, "PBEsol": 0.29}], "agreement": {"margin": 0.1, "all methods": {"on_each_member's_sign": {"agree": 2, "disagree": 0, "too_close_to_tell": 1}, "on_each_pair's_order": {"agree": 3, "disagree": 0}}, "RPBE against r²SCAN": {"on_each_member's_sign": {"agree": 2, "disagree": 0, "too_close_to_tell": 1}, "on_each_pair's_order": {"agree": 3, "disagree": 0}, "mean_difference": -0.183, "mean_absolute_difference_as_percent_of_the_mean_size": 48.7, "mean_absolute_difference_in_changes_between_members_as_percent_of_their_mean_size": 4.5}, "PBEsol against r²SCAN": {"on_each_member's_sign": {"agree": 2, "disagree": 0, "too_close_to_tell": 1}, "on_each_pair's_order": {"agree": 3, "disagree": 0}, "mean_difference": -0.0467, "mean_absolute_difference_as_percent_of_the_mean_size": 12.4, "mean_absolute_difference_in_changes_between_members_as_percent_of_their_mean_size": 2.7}}}, {"quantity": "shift from the substrate's own line, of a surface atom that the species has changed, in eV", "methods_and_checks": ["Plane-wave PAW DFT in VASP 6.6.1, as the difference of total energies with and without a core hole, corrected on a surface for the hole's periodic images. Each functional takes the same structure, which r²SCAN+rVV10 in our DFT code relaxed, mostly from a learned potential's proposal. Each element's binding energies are tied to one measured line, so the functionals' agreement on their size shows little, and it's their changes between members that test them. The runs have a frozen core, and on our test molecules r²SCAN's 2p shifts of Al, Si, P and S were on average 6 to 7% larger than all-electron PySCF's, by up to 0.6 eV, and some metals' were off by as large a share or more. A small shift whose initial- and final-state parts nearly cancel can be off by a larger one. A member with unlike atoms of an element gives the sort that its note names. Unless the quantity names an element, that atom can be of another element from one member to the next, as the one that binds comes first. Outside metals each face has its own zero, its vacuum level, so a change of binding energy between faces includes that of their potentials, and spectra wouldn't show it as it stands. Members can differ in their site and coverage, and their own records have the known errors."], "members": [{"member": "bare Cu(111)", "note": "2p3/2 of surface Cu bonded to 9 Cu, and to N of the species; its sort is unchecked against measurements", "r²SCAN": -0.28, "RPBE": -0.28, "PBEsol": -0.28}, {"member": "bare Mo(110)", "note": "3d5/2 of surface Mo bonded to 10 Mo, and to O of the species; its sort is unchecked against measurements", "r²SCAN": -0.04, "RPBE": -0.06, "PBEsol": -0.05}, {"member": "bare Ru(0001)", "note": "3d5/2 of surface Ru bonded to 9 Ru, and to N of the species; its sort is unchecked against measurements", "r²SCAN": -0.19, "RPBE": -0.19, "PBEsol": -0.16}], "agreement": {"margin": 0.1, "all methods": {"on_each_member's_sign": {"agree": 2, "disagree": 0, "too_close_to_tell": 1}, "on_each_pair's_order": {"agree": 2, "disagree": 0, "too_close_to_tell": 1}}, "RPBE against r²SCAN": {"on_each_member's_sign": {"agree": 2, "disagree": 0, "too_close_to_tell": 1}, "on_each_pair's_order": {"agree": 2, "disagree": 0, "too_close_to_tell": 1}, "mean_difference": -0.00667, "mean_absolute_difference_as_percent_of_the_mean_size": 3.9, "mean_absolute_difference_in_changes_between_members_as_percent_of_their_mean_size": 8.3}, "PBEsol against r²SCAN": {"on_each_member's_sign": {"agree": 2, "disagree": 0, "too_close_to_tell": 1}, "on_each_pair's_order": {"agree": 2, "disagree": 0, "too_close_to_tell": 1}, "mean_difference": 0.00667, "mean_absolute_difference_as_percent_of_the_mean_size": 7.8, "mean_absolute_difference_in_changes_between_members_as_percent_of_their_mean_size": 16.7}}}]}